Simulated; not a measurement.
{"formula": "Ti5MoRh4", "space_group": "P4/mmm", "property": "orbital make-up of the electronic states", "method": {"name": "r²SCAN, with Löwdin's projections of the states", "program": "our DFT code", "known_error": "In our tests on 61 crystals, our DFT code and VASP agreed within 0.05 eV on a centre and 1 point on a share nine times in ten, but another choice of orbitals often changes a share by 10 to 60% of itself, and typically moves a centre by 0.1 eV, or by 0.3 for an early metal's d and 0.7 for a metal's p."}, "notes": ["Our DFT code projects the states on free atoms' orbitals, made orthogonal by Löwdin's method, and our own script averages over energy, so counts and shares are approximate.", "A shell's centre is the mean energy of the middle 80% of its filled states, over all its element's atoms, and its marks are the means around their 10% and 90% points. Its count includes its share of the bonds, so a formally empty shell has one too.", "Energies are from the Fermi level, and states are counted down to −12 eV, or −17 for Ti 3d and Mo 4d. A shell may have gaps between its marks, so its centre is a mean and needn't be a level. Weight in a distant band can pull a mark far out, and the centre too.", "Densities of states are of both spins, and are converged to about 5%, except beside narrow peaks and in dips. Those at the Fermi level are averaged over about 0.1 eV, so beside a steep edge they take in its tail.", "The rest of the states lies in shells that aren't named, such as most elements' outer s, or in no orbital, as between the atoms. Most metals' empty p shells aren't projected on, so their neighbours' counts and shares take in part of that weight."], "values": {"filled_shells": {"Ti 3d": {"electrons_per_atom": 2.8, "centre_eV": -2.52, "lower_mark_eV": -4.7, "upper_mark_eV": -0.4}, "Mo 4d": {"electrons_per_atom": 5.5, "centre_eV": -1.93, "lower_mark_eV": -3.7, "upper_mark_eV": -0.6}, "Rh 4d": {"electrons_per_atom": 8.3, "centre_eV": -3.55, "lower_mark_eV": -4.9, "upper_mark_eV": -1.9}}, "states_at_the_fermi_level_per_eV_per_atom": 0.83, "mean_states_per_eV_per_atom_in_ranges_from_the_fermi_level": {"−1.5 to 0 eV": 0.66, "−0.3 to 0 eV": 0.74, "0 to 0.3 eV": 1.04, "0 to 1.5 eV": 1.46}, "shares_at_the_fermi_level_percent": {"Ti 3d": 52, "Rh 4d": 28, "Mo 4d": 10, "the rest": 11}, "states_at_the_fermi_level_per_eV_per_atom_of_its_element": {"Ti 3d": 0.85, "Mo 4d": 0.79, "Rh 4d": 0.57}}, "structure": {"cell": {"a": 3.13, "c": 15.234}, "sites": [["Ti", "1a", 0, 0, 0], ["Ti", "2g", 0, 0, 0.1988], ["Ti", "2g", 0, 0, 0.4016], ["Mo", "1d", 0.5, 0.5, 0.5], ["Rh", "2h", 0.5, 0.5, 0.0983], ["Rh", "2h", 0.5, 0.5, 0.2932]], "relaxed_in": "r²SCAN", "starting_structure": "a calculated one from the Alexandria database"}, "ground_state": {"method": "r²SCAN", "program": "our DFT code", "energy_above_hull_meV_per_atom": 50, "magnetic_order": "none"}, "notes_on_the_results": {"notes": ["Within 1.5 eV of the Fermi level the density of states, per eV and atom and averaged over about 0.1 eV, is highest (1.93) at +1.05 eV. Within 1.5 eV of the Fermi level it is lowest (0.55) at −0.45 eV."]}, "run_times": {"this_property": ["Our DFT code, r²SCAN single point with density of states (10 atoms, 363 k-points, 2,205-point k-mesh for the density of states): 20 s on 16 vCPUs (Intel Xeon)."]}}